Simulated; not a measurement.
{"series": "Guests making the same hops into vacancies of amorphous Hf₄₁Si₁₁N₄₈, in which only the guest changes", "guest": "Be", "host": "amorphous Hf₄₁Si₁₁N₄₈", "what": "One Be atom on a site of Hf, hopping into a vacancy of that site's element beside it. A real glass needn't diffuse by vacancies, which can close up, above all when it's warm.", "method": "Plane-wave PAW DFT in our DFT code, in neutral cells at the host's own lattice, with a Gaussian smearing of 0.1 eV and no vibrational terms. r²SCAN relaxed the atoms to about 0.025 eV/Å, and ran climbing-image elastic bands to 0.06, at the one k-point (¼, ¼, ¼) and without the program's default test that a top has only one unstable direction. Its energies are single points with a search for lower electronic states, on a shifted 2×2×2 mesh, with a smooth cutoff centred on 510 eV, and are extrapolated to no smearing. PBEsol and RPBE have the same structures, scaled to the host's volume in that functional, with no relaxation or search of their own, so a very low barrier can come out negative. They start from r²SCAN's state, or for a foreign guest from V to Ni afresh, with a moment on it.", "search": "The learned potential PET-MAD-S 1.6 tried 24 random vacancies, each with up to three of its nearest like atoms. 21 stayed open at both ends of a hop with a barrier, and each took its easiest such hop. r²SCAN ran 12 of them for the host's own atom, and these are among those that it confirmed. So they aren't a fair sample of all its sites, and probably favour that atom over a guest. A guest starts from that atom's band. The potential also relaxed three bowed paths for it, and r²SCAN ran the lowest that went another way, if that was about as low. Other neighbours' hops, and the vacancy's way back round the guest, weren't tried.", "definitions": "The substitution energy is that of exchanging a host atom for the guest, with both elements as reservoirs. It and the binding count from any lower state to which the host relaxed once its atom was put back (host_settled_by_eV). A vacancy's formation energy is against its own element too. The binding is positive where the guest makes the vacancy cheaper to form. The barrier is the path's top over its start. The activation over the host's own atom is the guest's barrier, less that atom's on the same hop and less the binding. An element's reference is its crystal, relaxed in each functional: hexagonal close-packed Be; hexagonal close-packed Hf. A rate is (kT/h) exp(−barrier/kT), with that prefactor assumed, for a guest that is already at the start. It ignores the hop back, and so is no rate of diffusion. Neighbours lie within 0.45 Å of the sum of the two covalent radii. Charges and volumes are Bader's, and are null where the program warned of unstable basins at or beside the guest, and for Be, whose charges proved erratic. Moments are Hirshfeld's, and in a host that is otherwise no magnet a small one on the cell alone may be an artefact. atoms_near lists those within 3.6 Å of the guest, by their x, y and z from it in Å. band is at the one k-point, and gives each image's distance of the guest from its start in Å, and its energy in eV. Of the other bands, an unfinished one was usually stopped as too high, so its top is no saddle, and one to no well ends under 0.05 eV below its top. band's_warnings are the program's own codes. estimated_change_at_a_relaxed_volume_eV comes from the pressures and the bulk modulus, and isn't included in any value.", "lab_check": "This sort of host hasn't been checked. In metallic glasses, changes between guests in the main method's mean activation over the host's own atom missed those in measured activation energies of diffusion by 105% of their size.", "known_errors": "Sites differ, and one guest's barriers in one host scatter by a median 60% of their mean. A missed path leaves a barrier too high. Twice as many bowed paths from another seed moved 48 barriers by a mean of 0.000 eV (0.0% of their mean size). Going from the one k-point to the mesh moved 1309 barriers of voids and vacancies by a mean of 0.05 eV (5% of their mean size), and a 3×3×3 mesh then moved 16 voids' barriers by a mean of 0.02 eV (1% of their mean size). VASP's r²SCAN, on the same structures, differed from 23 barriers by a mean of 0.005 eV (0.5% of their mean size). The test of a top's order left 13 voids' barriers unchanged, 12 of them in metallic glasses. Three more, in trial cells of nitrides, gave no comparison, as the repeat found a lower start. No larger cell was tried.", "the_host": {"cells": "3 periodic cells with no surface, chosen from four or five for a low energy and no strong Bragg peak, though so small a cell can be partly ordered or demixed. Learned potentials quenched them from the melt (NEP89, under 1 GPa, at about 600 K/ps; PET-MAD-S 1.6 at about 300 K/ps), with springs to keep hot anions from pairing. The learned PET-MAD-S 1.6 annealed each briefly and kept whichever of 430 or more local disturbances, swaps of unlike atoms among them, lowered it, and r²SCAN relaxed it to about zero stress. Such a glass can still settle further, and a deposited film can be more porous, less pure or crystalline.", "atoms_in_a_cell": {"Hf": 46, "N": 54, "Si": 12}, "in_r²SCAN_without_spin": {"density_g_cm3": 9.89, "one_cell's_rough_bulk_modulus_GPa": 170, "states_at_the_Fermi_level_per_eV_and_atom": 0.15, "mean_Bader_charges_e": {"Hf": 2.19, "N": -1.85, "Si": -0.09}}}, "over_the_hops": {"on_Hf_sites": {"substitution_energy_eV": {"count": 4, "mean": {"r²SCAN": 2.03, "PBEsol": 2.23, "RPBE": 1.76}, "r²SCAN's_range": [1.68, 2.48], "r²SCAN's_standard_error": 0.17, "methods'_agreement_beyond_0.05_eV": {"on_each_member's_sign": {"agree": 4, "disagree": 0}, "on_each_pair's_order": {"agree": 5, "disagree": 0, "too_close_to_tell": 1}}}, "binding_to_the_vacancy_eV": null, "barrier_eV": {"count": 2, "mean": {"r²SCAN": 0.76, "PBEsol": 0.76, "RPBE": 0.79}, "r²SCAN's_range": [0.57, 0.94], "r²SCAN's_standard_error": 0.18, "methods'_agreement_beyond_0.05_eV": {"on_each_member's_sign": {"agree": 2, "disagree": 0}, "on_each_pair's_order": {"agree": 1, "disagree": 0}}}, "activation_over_the_host's_own_atom_eV": null}}, "hops": [{"hop": 1, "cell": 1, "between_sites_of": "Hf", "no_barrier": "From both sites the guest relaxed to within 1 Å of one place, so it makes no hop between them.", "no_binding": "The guest's places with and without the vacancy are 1.9 Å apart, so the difference between two sites would count as binding.", "doubts": ["At the start, the guest lies over 1 Å from its place in the hop of the host's own atom."], "substitution_energy_eV": {"r²SCAN": 2.48, "PBEsol": 2.58, "RPBE": 2.25}, "barrier_of_the_host's_own_atom_eV": {"r²SCAN": 1.19, "PBEsol": 1.19, "RPBE": 1.15}, "vacancy's_formation_energy_with_no_guest_eV": {"r²SCAN": 2.81, "PBEsol": 3.36, "RPBE": 2.31}, "in_r²SCAN": {"with_no_vacancy": {"distance_from_the_site_Å": 0.9, "neighbours": {"Hf": {"count": 4, "shortest_Å": 2.63, "mean_Å": 2.77}, "N": {"count": 3, "shortest_Å": 1.67, "mean_Å": 1.73}}, "charge_e": null, "moment_μB": 0.0}, "at_the_start": {"neighbours": {"Hf": {"count": 1, "shortest_Å": 3.15, "mean_Å": 3.15}, "N": {"count": 3, "shortest_Å": 1.68, "mean_Å": 1.75}, "Si": {"count": 1, "shortest_Å": 2.42, "mean_Å": 2.42}}, "charge_e": null, "moment_μB": 0.0, "atoms_near": "N 0.44 -1.62 0.00; N -1.13 0.55 -1.14; N 0.12 1.69 0.78; Si -1.36 1.99 -0.21; N 2.63 -0.15 0.95; Si -0.19 -2.91 1.04; Hf -0.24 -2.61 -1.75; Hf -0.16 1.00 -3.00; N 1.39 2.20 -2.00; N 0.19 -1.06 3.11; Hf 1.41 3.07 -0.18; Hf 2.63 -2.15 0.61; Si -3.03 -1.39 0.92; Hf -2.62 -0.68 -2.17; N -0.64 -1.12 -3.23; Hf 2.01 0.07 2.91; N 2.37 -0.48 -2.65"}}}, {"hop": 2, "cell": 1, "between_sites_of": "Hf", "no_binding": "The guest's places with and without the vacancy are 1.4 Å apart, so the difference between two sites might count as binding.", "doubts": ["Some of these results are doubtful; see the notes after them."], "barrier_eV": {"r²SCAN": 0.94, "PBEsol": 1.02, "RPBE": 1.03}, "end_over_start_eV": {"r²SCAN": -0.32, "PBEsol": -0.52, "RPBE": -0.28}, "substitution_energy_eV": {"r²SCAN": 1.96, "PBEsol": 2.18, "RPBE": 1.77}, "barrier_of_the_host's_own_atom_eV": {"r²SCAN": 1.35, "PBEsol": 1.35, "RPBE": 1.36}, "vacancy's_formation_energy_with_no_guest_eV": {"r²SCAN": 2.23, "PBEsol": 2.63, "RPBE": 1.91}, "log10_of_the_hop's_rate_per_s": {"100 °C": {"r²SCAN": 0.2, "PBEsol": -0.9, "RPBE": -1.0, "spread": 1.2}, "400 °C": {"r²SCAN": 6.1, "PBEsol": 5.5, "RPBE": 5.4, "spread": 0.7}}, "in_r²SCAN": {"with_no_vacancy": {"distance_from_the_site_Å": 0.8, "neighbours": {"Hf": {"count": 5, "shortest_Å": 2.56, "mean_Å": 2.88}, "N": {"count": 2, "shortest_Å": 1.7, "mean_Å": 1.72}, "Si": {"count": 2, "shortest_Å": 2.47, "mean_Å": 2.49}}, "charge_e": null, "moment_μB": 0.0}, "at_the_start": {"neighbours": {"Hf": {"count": 3, "shortest_Å": 2.54, "mean_Å": 2.65}, "N": {"count": 2, "shortest_Å": 1.63, "mean_Å": 1.65}, "Si": {"count": 1, "shortest_Å": 2.29, "mean_Å": 2.29}}, "charge_e": null, "moment_μB": 0.0, "atoms_near": "N -1.37 0.52 -0.71; N 1.06 1.29 0.03; Si 0.63 -1.97 -0.97; Hf -0.43 -0.05 -2.51; Hf 2.46 0.01 -1.10; Hf -0.88 2.56 0.05; N 2.52 -0.74 1.60; Hf 2.10 1.32 2.01; Hf -3.05 0.63 0.73; N -2.68 -1.43 1.11; Hf -2.70 -1.84 -0.92; Si 2.00 2.68 -0.65; N 1.65 0.59 -2.95; Si -1.53 1.58 2.68; Hf 2.09 -2.66 1.12"}, "at_the_top": {"neighbours": {"Hf": {"count": 2, "shortest_Å": 2.66, "mean_Å": 2.73}, "N": {"count": 1, "shortest_Å": 1.61, "mean_Å": 1.61}, "Si": {"count": 1, "shortest_Å": 2.35, "mean_Å": 2.35}}, "charge_e": null, "moment_μB": 0.0, "atoms_near": "N 1.59 0.08 -0.25; Si -1.54 1.75 0.33; N -0.96 -0.99 2.15; Hf 1.30 2.32 -0.02; Hf 1.60 -2.10 -0.95; Si -0.01 -1.00 -2.66; Hf -2.82 -0.68 1.35; N 1.19 -2.80 1.05; N 0.44 2.52 -2.11; Si 0.66 1.63 2.93; N -3.28 -0.70 -0.82; Hf 1.94 1.00 -2.78"}, "moving_most_across_the_top": "the guest", "at_the_end": {"neighbours": {"Hf": {"count": 4, "shortest_Å": 2.6, "mean_Å": 2.73}, "N": {"count": 3, "shortest_Å": 1.66, "mean_Å": 1.67}}, "charge_e": null, "moment_μB": 0.0}, "jump_Å": 4.18, "neighbours_left_behind": 6, "other_atoms_that_moved_over_1_Å": [], "band": [[0.0, 0.0], [0.6, 0.78], [1.0, 0.75], [1.2, 0.72], [1.4, 0.71], [2.1, 0.91], [3.2, -0.16], [3.5, -0.47], [3.7, -0.78], [3.7, -0.53], [4.2, -0.34]], "band's_warnings": ["neb_end_point"], "other_bands'_tops_eV": ["0.91"], "moved_with_spin": false, "rise_in_the_cell's_pressure_from_start_to_top_GPa": -0.45, "estimated_change_at_a_relaxed_volume_eV": {"barrier": 0.01}}, "notes_on_the_results": {"doubts": ["Between its ends the band dips 0.4 eV below both, so the barrier isn't that of leaving the lowest state on the way."]}}, {"hop": 3, "cell": 2, "between_sites_of": "Hf", "no_barrier": "The guest hardly rests at its start, as its path rises by under 0.05 eV, on the band or in the single points.", "left_the_site": "With no vacancy beside it, the guest slid 1.1 Å off the site.", "no_binding": "The guest's places with and without the vacancy are 1.1 Å apart, so the difference between two sites might count as binding.", "substitution_energy_eV": {"r²SCAN": 1.99, "PBEsol": 2.15, "RPBE": 1.61}, "barrier_of_the_host's_own_atom_eV": {"r²SCAN": 2.84, "PBEsol": 2.73, "RPBE": 2.54}, "in_r²SCAN": {"with_no_vacancy": {"distance_from_the_site_Å": 1.1, "neighbours": {"Hf": {"count": 3, "shortest_Å": 2.71, "mean_Å": 2.92}, "N": {"count": 2, "shortest_Å": 1.62, "mean_Å": 1.69}, "Si": {"count": 1, "shortest_Å": 2.4, "mean_Å": 2.4}}, "charge_e": null, "moment_μB": 0.0}, "at_the_start": {"neighbours": {"Hf": {"count": 1, "shortest_Å": 3.08, "mean_Å": 3.08}, "N": {"count": 3, "shortest_Å": 1.65, "mean_Å": 1.76}}, "charge_e": null, "moment_μB": 0.0, "atoms_near": "N -1.54 0.30 0.51; N 0.56 1.27 -1.16; N 0.66 -1.62 0.46; Si 1.45 1.85 1.83; N 2.61 -0.62 -1.47; Hf -2.77 -1.31 0.27; Hf -1.95 0.91 2.33; Hf 1.39 0.47 -2.83; N -1.84 -2.44 -1.15; Hf 2.66 -1.91 0.11; Si 0.40 0.17 3.29; Hf 1.48 2.97 -0.69; Hf 0.04 -3.45 -0.53"}}}, {"hop": 4, "cell": 3, "between_sites_of": "Hf", "no_binding": "The guest's places with and without the vacancy are 1.7 Å apart, so the difference between two sites might count as binding.", "barrier_eV": {"r²SCAN": 0.57, "PBEsol": 0.51, "RPBE": 0.56}, "end_over_start_eV": {"r²SCAN": -0.3, "PBEsol": -0.35, "RPBE": -0.25}, "substitution_energy_eV": {"r²SCAN": 1.68, "PBEsol": 2.0, "RPBE": 1.39}, "barrier_of_the_host's_own_atom_eV": {"r²SCAN": 1.84, "PBEsol": 1.82, "RPBE": 1.55}, "vacancy's_formation_energy_with_no_guest_eV": {"r²SCAN": 2.15, "PBEsol": 2.54, "RPBE": 1.77}, "log10_of_the_hop's_rate_per_s": {"100 °C": {"r²SCAN": 5.2, "PBEsol": 6.0, "RPBE": 5.4, "spread": 0.8}, "400 °C": {"r²SCAN": 8.9, "PBEsol": 9.4, "RPBE": 9.0, "spread": 0.5}}, "in_r²SCAN": {"with_no_vacancy": {"distance_from_the_site_Å": 1.0, "neighbours": {"Hf": {"count": 5, "shortest_Å": 2.6, "mean_Å": 2.83}, "N": {"count": 3, "shortest_Å": 1.62, "mean_Å": 1.66}}, "charge_e": null, "moment_μB": 0.0}, "at_the_start": {"neighbours": {"Hf": {"count": 3, "shortest_Å": 2.68, "mean_Å": 2.85}, "N": {"count": 3, "shortest_Å": 1.65, "mean_Å": 1.7}}, "charge_e": null, "moment_μB": 0.0, "atoms_near": "N 0.61 0.98 -1.19; N 0.90 -1.44 -0.07; N -1.63 0.55 0.25; Hf -1.48 1.07 -1.95; Hf 2.29 -0.38 -1.40; N -1.64 -2.44 0.33; N 2.30 -0.04 2.09; Hf -2.99 -1.01 -0.05; Hf -1.54 2.24 1.69; Hf -0.04 -3.08 -0.96; N 0.32 2.07 2.46; N -0.29 -1.38 2.96; Hf 2.33 -1.90 1.38"}, "at_the_top": {"neighbours": {"Hf": {"count": 3, "shortest_Å": 2.62, "mean_Å": 2.79}, "N": {"count": 2, "shortest_Å": 1.67, "mean_Å": 1.67}}, "charge_e": null, "moment_μB": 0.0, "atoms_near": "N -0.23 0.59 -1.54; N 1.18 -0.33 1.14; N 0.10 -2.02 -0.76; N -0.70 1.57 1.75; Hf 1.35 -0.87 -2.07; Hf -0.09 -0.11 2.84; Hf 1.45 -2.42 0.69; N -3.11 0.38 -0.38; N -1.26 -1.78 2.30; Hf 0.88 2.11 -2.44; Hf -2.61 1.84 1.07; Hf -2.42 0.61 -2.40; N 2.83 -1.86 -0.79"}, "moving_most_across_the_top": "the guest", "at_the_end": {"neighbours": {"Hf": {"count": 3, "shortest_Å": 2.69, "mean_Å": 2.86}, "N": {"count": 3, "shortest_Å": 1.7, "mean_Å": 1.72}}, "charge_e": null, "moment_μB": 0.0}, "jump_Å": 1.94, "neighbours_left_behind": 4, "other_atoms_that_moved_over_1_Å": [], "band": [[0.0, 0.0], [0.2, 0.19], [0.7, 0.55], [1.0, 0.37], [1.2, 0.56], [1.6, 0.0], [1.9, -0.31]], "other_bands'_tops_eV": ["0.65"], "moved_with_spin": false, "rise_in_the_cell's_pressure_from_start_to_top_GPa": 0.14, "estimated_change_at_a_relaxed_volume_eV": {"barrier": 0.0}}}], "run_times": ["r²SCAN relaxations and elastic bands in our DFT code, for a hop into a vacancy, 3 runs (111 atoms): 30 to 61 s each on one H200.", "searches for lower electronic states, and single points in r²SCAN, PBEsol and RPBE, in our DFT code, 4 runs (111 atoms): 88 to 155 s each on one H200.", "a search for paths on the learned potential PET-MAD-S 1.6, 4 runs (111 atoms): 453 to 1,335 s each on 4 vCPUs (AMD EPYC, Intel Xeon).", "r²SCAN relaxations and elastic bands in our DFT code, for a hop into a vacancy, 5 runs (111 atoms): 23 to 74 s each on one H100.", "searches for lower electronic states, and single points in r²SCAN, PBEsol and RPBE, in our DFT code, 11 runs (111 to 112 atoms): 37 to 124 s each on one H100.", "r²SCAN relaxations in our DFT code, of a guest on the host's site, 4 runs (112 atoms): 286 to 407 s each on 8 vCPUs (AMD EPYC 9755).", "r²SCAN relaxation of an element's crystal in our DFT code, 2 runs (2 atoms): 7 to 15 s each on 8 vCPUs (AMD EPYC).", "PBEsol relaxation of an element's crystal in our DFT code, 2 runs (2 atoms): 6 to 10 s each on 8 vCPUs (AMD EPYC).", "RPBE relaxation of an element's crystal in our DFT code, 2 runs (2 atoms): 6 to 11 s each on 8 vCPUs (AMD EPYC)."]}